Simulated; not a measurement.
{"formula": "Sr4IrGa", "space_group": "C2/c", "property": "relaxed structure and formation energy", "method": {"name": "r²SCAN", "program": "our DFT code", "known_error": "On alloys and other crystals with few anions or none in our tests, it missed measured formation enthalpies by 0.05 eV per atom and volumes by 1.5% on average. Its competing phases and elements may have used any of our builds. Put on one zero, their energies agreed within 0.13 meV per atom in nine of ten, but about one magnetic run in fifty ended in another state."}, "notes": ["The values with spin–orbit coupling rest on a further run, with no atom moved. All the others leave it out. In our tests on six compounds, our DFT code and VASP differed by 0.01 eV per atom on average in the coupling's effect on the formation energy.", "The hull is built from a list of measured and predicted phases of these elements, in the same method. Most of those were relaxed by a learned potential and then loosely by DFT, which in a few left the potential's cell as it was.", "In our tests the cohesive energies of 22 transition metals missed by 0.4 eV per atom on average, and a compound carries its elements' errors in proportion.", "The states at the Fermi level are averaged over about 0.1 eV.", "A label such as Sr1 counts that element's sites, in the structure's order.", "The formation energy is relative to fcc Sr (ferromagnetic in r²SCAN, unlike the real metal; the moments lower that metal by about 8 meV per Sr atom), fcc Ir and α-Ga.", "Our list of phases has no other structure of this formula, so none was compared."], "structure": {"cell": {"a": 8.977, "b": 14.004, "c": 6.723, "beta": 105.13}, "sites": [["Sr", "8f", 0.108, 0.1663, 0.0349], ["Sr", "8f", 0.2081, 0.4294, 0.4179], ["Ir", "4e", 0, 0.0012, 0.25], ["Ga", "4e", 0, 0.6367, 0.25]], "relaxed_in": "r²SCAN", "before_relaxation": {"source": "a guess, made by putting other elements into a known structure and scaling its cell", "space_group": "C2/c", "cell": {"a": 9.463, "b": 14.283, "c": 6.522, "beta": 110.02}, "sites": [["Sr", "8f", 0.11, 0.1651, 0.0548], ["Sr", "8f", 0.2169, 0.4275, 0.3649], ["Ir", "4e", 0, 0.0007, 0.25], ["Ga", "4e", 0, 0.6312, 0.25]]}}, "values": {"formation_energy_eV_per_atom": -0.253, "energy_above_hull_meV_per_atom": 92, "cohesive_energy_eV_per_atom": 3.11, "band_gap_eV": 0.0, "states_at_fermi_level_per_eV_per_atom": 0.34, "unenhanced_sommerfeld_coefficient_mJ_per_K2_per_mol_of_atoms": 0.8, "density_g_per_cm3": 4.99, "volume_Å3_per_atom": 33.99, "magnetic_order": "none", "formation_energy_with_spin_orbit_eV_per_atom": -0.237, "band_gap_with_spin_orbit_eV": 0.0, "states_at_fermi_level_with_spin_orbit_per_eV_per_atom": 0.34, "dimensions_of_bonding": 3, "is_polar": false, "nearest_neighbours_Å": {"Sr–Ir": 3.02, "Sr–Ga": 3.35}, "neighbours": {"Sr1": "2 Ir at 3.02 Å (68° apart), 2 Ga at 3.35 and 3.46 Å and 7 Sr at 3.58 to 4.05 Å", "Sr2": "2 Ir at 3.12 and 3.27 Å, 2 Ga at 3.39 and 3.48 Å and 7 Sr at 3.68 to 4.05 Å", "Ir": "8 Sr (4 at 3.02, 2 at 3.12 and 2 at 3.27 Å) and 2 Ir at 3.36 Å", "Ga": "8 Sr at 3.35 to 3.48 Å"}, "lowest_mixture_of_other_formulas": [{"formula": "Sr6Ir", "space_group": "Pnma", "share_of_atoms": 0.454, "formation_energy_eV_per_atom": -0.158, "structure_is_from": "Alexandria"}, {"formula": "Sr2IrGa", "space_group": "R3m", "share_of_atoms": 0.407, "formation_energy_eV_per_atom": -0.507, "structure_is_from": "OQMD"}, {"formula": "Sr8Ga7", "space_group": "P2_13", "share_of_atoms": 0.139, "formation_energy_eV_per_atom": -0.481, "structure_is_from": "the Materials Project"}], "energy_above_that_mixture_meV_per_atom": 92}, "notes_on_the_results": {"notes": ["DFT reaches this structure both by itself and after a learned potential has taken the relaxation's first steps. No distortion of lower symmetry was looked for, except any that an order of spins or orbitals brings, so the crystal may be unstable against one.", "No lower state came from starting with parallel or opposed spins."]}, "run_times": {"relaxation_and_ground_state": ["The learned potential PET-MAD, first guess at the structure, which DFT may not use (12 atoms): 13 s on 4 vCPUs (AMD EPYC).", "Our DFT code, r²SCAN single point, 4 runs (12 atoms): from 15 s (96 k-points, light settings) to 31 s (24 k-points, spin-polarised) on 4 vCPUs (AMD EPYC), summing to 94 s.", "Our DFT code, r²SCAN single point, 8 runs: from 14 s (12 atoms, 252 k-points) to 68 s (24 atoms, 48 k-points, spin-polarised, light settings) on 16 vCPUs (AMD EPYC), summing to 4.3 min.", "Our DFT code, r²SCAN relaxation, 2 runs (12 atoms, 6 steps): 11 s (36 k-points) and 17 s (96 k-points) on 16 vCPUs (AMD EPYC).", "Our DFT code, r²SCAN single point with band energies (12 atoms, 128 k-points, bands at 189 k-points): 26 s on 16 vCPUs (Intel Xeon).", "Our DFT code, r²SCAN single point with density of states (12 atoms, 48 k-points, 384-point k-mesh for the density of states): 13 s on 16 vCPUs (AMD EPYC).", "Our DFT code, r²SCAN+SOC single point with density of states (12 atoms, 48 k-points, 384-point k-mesh for the density of states): 58 s on 16 vCPUs (AMD EPYC).", "Together these used 1.8 vCPU-hours."]}}